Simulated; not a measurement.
{"formula": "KHg2F8", "space_group": "C2/m", "property": "refractive index and optical absorption", "method": {"name": "r²SCAN+rVV10 by independent particles, moved to HSE06's gap, without excitons, local fields, phonons or spin–orbit coupling", "program": "dft", "known_error": "Our tests don't cover a spectrum that fails its checks."}, "notes": ["The remaining notes are on the crystal's structure and ground state.", "r²SCAN+rVV10 can choose the wrong magnetic order, or give one to a crystal that really has none."], "caution": "Some of these results are doubtful; see the notes after them.", "structure": {"cell": {"a": 9.424, "b": 7.899, "c": 5.099, "beta": 103.2}, "sites": [["K", "2a", 0, 0, 0], ["Hg", "4i", 0.352, 0, 0.7054], ["F", "4i", 0.137, 0, 0.6205], ["F", "4i", 0.4281, 0, 0.2268], ["F", "8j", 0.1456, 0.2521, 0.2655]], "relaxed_in": "r²SCAN+rVV10", "starting_structure": "a calculated one from the Alexandria database"}, "values": {"refractive_index_at_589_nm": null, "onset_of_direct_absorption_at_1_per_μm_eV": null}, "ground_state": {"method": "r²SCAN+rVV10", "program": "dft", "energy_above_hull_meV_per_atom": 63, "magnetic_order": "antiferromagnetic"}, "notes_on_the_results": {"notes": ["The unshifted direct gap is under 0.15 eV. The dipoles grow as one over that gap, and a shift doesn't shrink them, so the absorption near the edge can be far too high. So none of the figures in these notes is given as a value.", "Optical spectrum by independent particles, in the DFT code with r²SCAN+rVV10, without excitons, local fields, phonons or spin–orbit coupling. Every transition is moved up by 0.08 eV, which makes the least direct gap 0.22 eV, as in HSE06. The band gap in HSE06 is 0.19 eV, and without phonons nothing is absorbed between the two.", "The transition across r²SCAN+rVV10's least direct gap is weak: its Kane energy 2|p|²/m is 0.05 eV, as a mean over polarisations. No transition at that point up to 3.0 eV higher has a mean Kane energy of 1 eV. But absorption is strong just above that gap, from transitions at other k-points, so this one doesn't describe the edge, which is given no Kane energy.", "Averaged over polarisations, absorption reaches 1 per μm (10⁴ cm⁻¹) at 0.22 eV, which is 0.03 eV above the band gap of 0.19 eV, and 10 per μm at 0.24 eV. At 589 nm (2.10 eV) it is 1.7 per μm.", "Some polarisation reaches 1 per μm at 0.22 eV, and at 0.61 eV all of them do, a spread of 0.39 eV. The first polarisation lies nearly perpendicular to the bc plane and the last along b, 90° apart.", "Up to 7 eV, the mean ε₂, smoothed by 0.1 eV, has peaks of 42 at 0.3 eV, 1.9 at 3.1 eV and 9.0 at 4.2 eV.", "With the ions held, the mean permittivity is 29.97 in the static limit, for a long-wave index of 5.47 and a birefringence of 7.421. At 589 nm the mean refractive index is 1.86 (1.53 perpendicular to the ab plane, 1.83 along a and 2.16 along b), with a birefringence of 0.625. That photon's energy lies above the direct gap, so the index there is the real part of a complex one, and can change fast with the wavelength. The mean index rises by 0.1591 from 656 to 486 nm, for an Abbe number of 5.4, which doesn't count, since the crystal absorbs at or near those wavelengths.", "Sunlight (AM1.5G) offers 69.0 mA/cm² above the band gap of 0.19 eV, of which a film 500 nm thick on a mirror, with no reflection at its front, absorbs 35.3. With only the radiative loss of a perfect absorber with that gap, the film's efficiency would be 0.4%.", "In a magnet one shift for all transitions is crude, and those within an ion's own shell, which colour many such crystals, are missing. Local fields would lower the index and the absorption most for light polarised perpendicular to its layers. If p, d or f levels of Hg form a band edge, spin–orbit coupling mixes them, which can brighten a weak or forbidden transition, though not one that parity forbids, and can shrink the spread between polarisations.", "The remaining notes are on the crystal's structure and ground state.", "The crystal's relaxation moved far from the starting structure.", "Another structure of this formula, one built by analogy with a form of KCe₂F₈, in space group P-1, lies 60 meV per atom below the crystal.", "In r²SCAN+rVV10, a gap as narrow as this crystal's is often half the real one, or less."]}, "run_times": {"this_property": ["HSE06 single point with band energies, 2 runs (22 atoms, 24 k-points, spin-polarised): 72 s (bands at 8 k-points) and 74 s (bands at 9 k-points) on 16 vCPUs (Intel Xeon).", "r²SCAN+rVV10 single point with independent-particle optics (22 atoms, 240 k-points, 120-point k-mesh for the optics, 180 bands, k·p interpolation between the k-points, spin-polarised): 1.9 min on 16 vCPUs (Intel Xeon).", "r²SCAN+rVV10 single point with independent-particle optics (22 atoms, 240 k-points, 1 k-point for the optics, 27 empty bands, spin-polarised): 48 s on 16 vCPUs (Intel Xeon).", "Together these used 82 vCPU-minutes."]}}